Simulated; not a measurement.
{"formula": "Ba8Bi4OF2", "space_group": "I4/mmm", "property": "band gap", "method": {"name": "HSE06, without phonons or spin–orbit coupling, but for the values that name the coupling", "program": "dft", "known_error": "In our tests on 56 compounds of Tl, Pb or Bi, HSE06 without spin–orbit coupling missed the measured gap by 0.5 eV on average, and was usually too wide."}, "notes": ["The change that spin–orbit coupling makes to the gap is from HSE06 made self-consistent with it.", "The gap with the coupling is the one to compare with measurement.", "In our tests on 16 gaps under 4 eV, HSE06 with the coupling was 0.2 eV narrower than measured on average, and it can be 1 eV narrower in an ionic crystal.", "Coordinates of k are in the reciprocal axes of the conventional cell."], "caution": "Some of these results are doubtful; see the notes after them.", "structure": {"cell": {"a": 5.23, "c": 38.302}, "sites": [["Ba", "4c", 0, 0.5, 0], ["Ba", "4d", 0, 0.5, 0.25], ["Ba", "4e", 0, 0, 0.0836], ["Ba", "4e", 0, 0, 0.3404], ["Bi", "4e", 0, 0, 0.1787], ["Bi", "4e", 0, 0, 0.4329], ["O", "2a", 0, 0, 0], ["F", "4e", 0, 0, 0.2714]], "relaxed_in": "r²SCAN+rVV10", "starting_structure": "a calculated one, made by putting other elements into a structure from the Materials Project or the Crystallography Open Database and relaxing it with the learned potential PET-OMat"}, "values": {"band_gap_eV": 0.97, "gap_type": "direct", "valence_top_at": "zone-boundary point k = (0, 0, 1)", "conduction_bottom_at": "zone-boundary point k = (0, 0, 1)", "least_direct_gap_eV": 0.97, "band_gap_with_spin_orbit_eV": 0.38, "least_direct_gap_with_spin_orbit_eV": 0.38}, "ground_state": {"method": "r²SCAN+rVV10", "program": "dft", "energy_above_hull_meV_per_atom": 7, "band_gap_eV": 0.52, "band_gap_with_spin_orbit_eV": 0.0, "magnetic_order": "none"}, "notes_on_the_results": {"notes": ["The conduction bands are as low at Γ, to within 0.01 eV.", "In so narrow a gap the coupling may have inverted the bands, which this calculation doesn't check."]}, "run_times": {"this_property": ["HSE06 single point with band energies (15 atoms, 25 k-points, bands at 1 k-point): 30 s on 16 vCPUs (AMD EPYC).", "HSE06+SOC single point with band energies, 3 runs (15 atoms, 25 k-points): from 4.7 min (bands at 3 k-points) to 4.9 min (bands at 1 k-point) on 16 vCPUs (AMD EPYC), summing to 14 min.", "Together these used 3.9 vCPU-hours."]}}